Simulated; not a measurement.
{"material": "amorphous Ti₅₇Hf₂₆Ta₁₇ oxide", "nominal_atomic_percent": {"Hf": 8.43, "O": 67.59, "Ta": 5.51, "Ti": 18.48}, "how_its_cells_were_made": "The learned potential PET-MAD-S 1.6 cooled 6 melts of about 100 atoms (starting temperature 3000 to 4200 K) at 67 to 93 K/ps, with its pressure corrected to DFT's, to 45% of their starting temperature, and then to 300 K in a few ps. VASP, in r²SCAN+rVV10 without spin, then relaxed each glass's atoms and volume at 0 K. Springs kept the hot anions from pairing. So fast a quench leaves more disorder than a real glass has, and the composition may really crystallise or unmix.", "cell": "Number 4 of 6. One cell's values scatter about the glass's.", "atoms_in_the_cell": {"Hf": 9, "O": 69, "Ta": 6, "Ti": 18}, "structure": {"method": "A learned potential's quench, last relaxed in r²SCAN+rVV10 by our DFT code.", "cubic_cell_side_angstrom": 10.702, "positions_angstrom": {"Hf": [[6.91, 0.22, 9.95], [1.81, 7.01, 5.27], [9.21, 0.2, 7.14], [9.28, 2.7, 9.22], [0.53, 7.21, 2.33], [3.39, 2.78, 0.41], [4.36, 1.09, 7.89], [9.47, 8.34, 0.08], [4.23, 7.76, 7.71]], "O": [[7.73, 10.06, 8.4], [9.6, 4.51, 8.45], [6.1, 4.17, 5.71], [10.11, 6.19, 10.22], [0.1, 8.61, 3.74], [7.87, 4.34, 0.0], [4.87, 5.56, 3.81], [7.17, 4.33, 2.57], [4.75, 5.86, 6.85], [3.62, 3.33, 6.78], [7.46, 2.19, 4.58], [6.05, 10.05, 5.28], [3.81, 0.81, 4.95], [5.86, 1.51, 6.72], [3.97, 9.4, 3.37], [8.73, 2.19, 7.13], [7.92, 1.9, 1.48], [1.24, 4.95, 7.44], [6.93, 4.79, 8.45], [0.05, 7.15, 6.45], [2.46, 7.25, 3.3], [1.73, 9.52, 9.07], [1.82, 9.12, 5.56], [0.48, 2.54, 8.21], [6.3, 7.64, 7.68], [9.75, 3.36, 3.43], [8.35, 9.78, 3.63], [2.38, 1.33, 7.55], [9.35, 7.36, 1.75], [10.18, 3.38, 0.28], [5.51, 3.08, 0.91], [6.2, 8.17, 3.28], [4.93, 5.11, 9.97], [9.97, 8.51, 8.64], [7.85, 7.45, 9.79], [2.26, 4.32, 10.33], [2.28, 7.42, 7.34], [2.47, 4.97, 4.99], [8.42, 9.99, 0.46], [1.51, 0.33, 3.48], [1.71, 2.54, 4.93], [2.06, 1.43, 10.28], [9.77, 0.89, 5.21], [9.79, 0.47, 2.25], [4.53, 7.03, 1.45], [3.7, 1.32, 1.91], [7.13, 6.98, 5.34], [4.7, 2.89, 3.93], [1.87, 6.71, 0.58], [3.8, 4.56, 1.62], [8.58, 6.46, 7.56], [3.99, 7.75, 5.34], [0.32, 5.97, 4.18], [0.49, 5.09, 1.98], [8.51, 4.65, 5.94], [6.16, 10.22, 1.0], [4.04, 9.72, 7.11], [0.64, 8.78, 0.8], [7.3, 2.11, 9.46], [5.12, 10.67, 9.29], [6.12, 0.57, 3.06], [4.5, 2.57, 9.36], [3.65, 7.49, 9.62], [9.89, 0.75, 9.18], [8.54, 9.13, 6.26], [0.0, 3.81, 5.74], [0.4, 10.4, 7.15], [3.41, 9.59, 0.78], [1.91, 3.07, 2.54]], "Ta": [[0.81, 4.12, 3.79], [10.41, 10.44, 3.79], [6.83, 5.66, 6.64], [5.79, 1.3, 4.83], [4.47, 7.38, 3.27], [1.68, 3.2, 6.83]], "Ti": [[0.78, 8.64, 7.56], [8.56, 3.51, 1.77], [3.5, 9.62, 5.3], [3.63, 5.93, 0.25], [8.9, 2.88, 5.39], [8.38, 5.7, 9.47], [5.34, 4.06, 2.62], [2.3, 8.58, 10.59], [1.14, 0.78, 8.91], [7.82, 0.1, 2.11], [4.32, 4.56, 5.59], [8.01, 8.25, 7.88], [2.66, 1.67, 3.56], [6.03, 3.68, 9.87], [7.2, 8.76, 4.71], [10.15, 5.39, 6.86], [0.59, 4.89, 0.17], [4.6, 10.41, 1.94]]}}, "density": {"method": "The volume that VASP's r²SCAN+rVV10 gave after the learned potential's quench.", "known_error": "It was 4% from the measured density (root mean square) in 45 oxide glasses and dense films.", "g_per_cm3": 6.31}, "thermal_conductivity": {"method": "Calculated by the harmonic theory of Allen and Feldman, in r²SCAN+rVV10 without spin, by our plane-wave PAW DFT code. That relaxed the cell's atoms again at its volume, to 0.003 eV/Å, and found its force constants by perturbation theory, at 500 eV and Γ. They were interpolated to 4×4×4 wavevectors, with the long-ranged forces of the Born charges. A mode's diffusivity sums its couplings to the others by the heat flux, and we gave that sum's delta function a Gaussian's standard deviation of 1.2 meV, which is four spacings of the lower half of the modes. The modes have Bose–Einstein statistics, and the structure is frozen at every temperature. Anharmonicity, the long free paths of sound waves, any electrons' heat and a film's interfaces are left out.", "known_error": "It usually reads low, and it failed its check on films. For about 55 bulk oxide glasses at room temperature, it gave a median 0.8 of the measured value, and 0.65 to 1.1 for eight in ten. About a quarter of those were measured as diffusivities, which we multiplied by our own heat capacities. For 19 oxide and nitride films the median was 0.8 too, but that range was 0.5 to 1.6, and it predicted the changes between one laboratory's films no better than assuming none. In–Zn and In–Ga–Zn oxides read 0.45 to 0.75, and no oxide of Hf or Zr could be checked. Other temperatures are nearly unchecked, and the cold values can be much lower still, as Si₃N₄'s was at 100 K.", "at_300_k_w_per_m_k": 0.879, "along_x_y_and_z_at_300_k_w_per_m_k": [0.917, 0.893, 0.826], "by_temperature_w_per_m_k": {"100 K": 0.389, "150 K": 0.566, "200 K": 0.702, "250 K": 0.804, "300 K": 0.879, "400 K": 0.974, "500 K": 1.03, "600 K": 1.06}}, "dielectric_response": {"method": "Perturbation theory in r²SCAN+rVV10 by our DFT code, on a shifted 2×2×2 mesh, with the ions' part from the harmonic modes at Γ. One soft mode can dominate that part in a cell.", "known_error": "These weren't themselves checked against measurements. In 356 oxide cells both constants were a median 2% above those of a method in VASP, whose static constant erred by about 25% against measured oxides. That one was 1.6 to 1.8 times too high for five of nine films with much La or Zr, and only 0.4 to 0.6 of the four highest measured constants, those of Nb₂O₅, SrTa₂O₆, LaLuO₃ and a bismuth borate.", "electronic_dielectric_constant": 5.02, "static_dielectric_constant": 25.1, "mean_born_charges_e": {"Hf": 5.27, "O": -2.58, "Ta": 6.25, "Ti": 5.18}}, "run_times": ["r²SCAN+rVV10 relaxation, perturbation theory with a field and Allen–Feldman sums in our DFT code (102 atoms): 660 s on 16 vCPUs (AMD EPYC)."]}